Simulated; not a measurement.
{"material": "amorphous As₁₇Sb₁₃Se₅₅.₃Te₁₄.₇", "family": "chalcogenide glasses", "design": {"Ge": 0, "As": 17, "Sb": 13, "Si": 0, "Ga": 0, "chalcogens": {"Se": 79, "Te": 21}}, "nominal_atomic_percent": {"As": 17, "Sb": 13, "Se": 55.3, "Te": 14.7}, "method": "Two learned potentials were used, both NEPs fitted to r²SCAN-D3. The second is the first, fitted further with 1,739 structures of Sb with S, Se or Te. The first cooled 16 melts of about 400 atoms from 1400 K at 0.5 K/ps in LAMMPS. The second cooled 16 melts of about 400 atoms from 1400 K at 0.5 K/ps in LAMMPS. The melts were cooled under 0.1 GPa, which was then released. The density and the number density are the first potential's, at 300 K, over the 16 of its glasses that stayed amorphous. The neighbours are the second's, at 300 K, over the 16 of its own that stayed amorphous, and its density is given apart, as that hasn't been compared with measurements. The mean coordination counts an atom's neighbours, which lie within 1.18 times the sum of the covalent radii. The neighbours are counted in the same way. The rest are means over small cells of about 80 atoms, which the second potential quenched faster, at its own density. r²SCAN-D3 in the DFT code relaxed the atoms without spin, with the volume held, and HSE06 was run on the result. A gap lies between a cell's highest filled and lowest empty levels at Γ. The gap without tail states leaves about four orbitals per hundred atoms out of each band. The formation energy is from the elements' crystals, with no correction. The quench is many orders of magnitude faster than any real melt's, and the glass has no hydrogen or pores, so a deposited film may be denser or lighter. This composition may crystallise or unmix when it is really melted. The potentials' structures are approximate, which can leave the gaps a little too narrow, and the second's haven't been compared with measurements. No glass with Sb and without Ge was compared with measurements. In such selenides the first potential has given Sb four Se at 2.72 Å, where measured Ge–Ga–Sb–Se glasses have three at 2.58 Å, so its network, and with it the density, may be an artefact.", "check_against_measurements": {"summary": "This method's density was compared with 44 bulk chalcogenide glasses. It was 5% low on average and 12% low at worst, and a change between any two was off by 4.4% (root mean square). Between like glasses of one series it did no better than keeping the volume of an atom constant. The error follows the composition, for a reason that is unchecked. Ge–As–Se glasses with at most 25% Ge and at least 60% Se were 6 to 10% too light and GeS₂ 12%, while selenides with 33 to 40% Ge were within 2%, glasses with Ga within about 3%, and tellurides 0 to 5% too light. The number density is the same quantity over the known mean mass, so it has the same errors. No deposited film was compared, and nor was any gap, formation energy or coordination number.", "properties": {"density": {"bar": "met", "least_change_taken_as_resolved": "13%"}, "number density": {"bar": "met", "least_change_taken_as_resolved": "13%"}}}, "density_g_per_cm3": {"mean": 4.822, "standard_error": 0.009}, "atoms_per_nm3": {"mean": 31.912, "standard_error": 0.058}, "mean_coordination": {"mean": 2.392, "standard_error": 0.007}, "formation_energy_ev_per_atom": {"mean": -0.041, "standard_error": 0.003}, "r2scan_gap_ev": null, "r2scan_gap_without_tail_states_ev": {"mean": 1.38, "standard_error": 0.026}, "hse06_gap_ev": null, "hse06_gap_without_tail_states_ev": {"mean": 1.819, "standard_error": 0.027}, "each_glass_density_g_per_cm3": [4.843, 4.798, 4.803, 4.849, 4.772, 4.788, 4.822, 4.813, 4.809, 4.881, 4.839, 4.786, 4.83, 4.782, 4.845, 4.89], "neighbours": {"As": {"As": {"number": 0.088, "distance_angstrom": 2.55}, "Sb": {"number": 0.02, "distance_angstrom": 2.813}, "Se": {"number": 2.767, "distance_angstrom": 2.441}, "Te": {"number": 0.153, "distance_angstrom": 2.708}}, "Sb": {"As": {"number": 0.026, "distance_angstrom": 2.813}, "Se": {"number": 3.141, "distance_angstrom": 2.684}, "Te": {"number": 0.125, "distance_angstrom": 2.992}}, "Se": {"As": {"number": 0.85, "distance_angstrom": 2.441}, "Sb": {"number": 0.738, "distance_angstrom": 2.684}, "Se": {"number": 0.175, "distance_angstrom": 2.363}, "Te": {"number": 0.294, "distance_angstrom": 2.587}}, "Te": {"As": {"number": 0.176, "distance_angstrom": 2.708}, "Sb": {"number": 0.111, "distance_angstrom": 2.992}, "Se": {"number": 1.107, "distance_angstrom": 2.587}, "Te": {"number": 0.725, "distance_angstrom": 2.818}}}, "small_cells": {"asked": 6, "relaxed": 6, "with_hse06": 6, "whose_relaxation_ended_early": 0, "with_crystalline_order": 0}, "second_potentials_density_g_per_cm3": {"mean": 4.907, "standard_error": 0.006}, "notes_on_the_results": {"why_null": "Values of r2scan_gap_ev and hse06_gap_ev that aren't known to be sound are left out."}, "run_times": ["the first learned potential's quench at 0.5 K/ps in LAMMPS, 4 melts to a run, 4 runs (400 to 401 atoms): 4,796 to 5,018 s each on 4 vCPUs (AMD EPYC).", "the second learned potential's quench at 0.5 K/ps in LAMMPS, 16 melts to a run: 8,351 s on 16 vCPUs (AMD EPYC).", "the second learned potential's quench of small cells in LAMMPS, 6 cells to a run: 106 s on 8 vCPUs (AMD EPYC).", "r²SCAN-D3 relaxation of the atoms in the DFT code, 6 cells to a run: 330 s on 16 vCPUs (AMD EPYC).", "HSE06 single point, 6 cells to a run: 201 s on 16 vCPUs (AMD EPYC).", "r²SCAN-D3 single point, 6 cells to a run: 140 s on 16 vCPUs (Intel Xeon)."]}